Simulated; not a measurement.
{"formula": "Ti5Au6Zn", "space_group": "Immm", "property": "magnetic ground state among collinear orders", "method": {"name": "r²SCAN", "program": "dft", "known_error": "On metals with no moment on V to Ni or in an f shell in our tests, it told rightly whether a magnet has a net moment or is an antiferromagnet in 4 of 7, gave moments to 7 of 18 that have no magnetic order, and made weak magnets' moments several times too large. Its competing phases and elements may have used any of our builds. Put on one zero, their energies agreed within 0.13 meV per atom in nine of ten, but about one magnetic run in fifty ended in another state."}, "notes": ["The moments are spins alone, and a site's is that within a sphere whose radius is about 0.4 of its atom's shortest bond.", "A label such as Ti1 counts that element's sites, in the structure's order.", "The values with spin–orbit coupling rest on a further run, with no atom moved and the spins started along c. All the others leave it out.", "The polarisation is averaged over about 0.1 eV.", "r²SCAN can give a metal moments that are too large, or that the real one lacks, and can choose the wrong order."], "caution": "Some of these results are doubtful; see the notes after them.", "values": {"magnetic_order": "ferromagnetic", "kind_of_order_is_decided_in_this_method": false, "net_moment_μB_per_formula_unit": 5.49, "magnetisation_T": 0.32, "site_moments_μB": {"Ti1": 0.79, "Ti2": 0.64, "Ti3": 1.03, "Au1": 0.04, "Au2": 0.06}, "spin_polarisation_at_fermi_level_percent": 29, "with_spin_orbit": {"sizes_of_spin_moments_μB": {"Ti": {"from": 0.61, "to": 1.02}}, "net_spin_moment_μB_per_formula_unit": 5.32}, "without_it_on_the_same_k_points": {"sizes_of_spin_moments_μB": {"Ti": {"from": 0.64, "to": 1.03}}, "net_spin_moment_μB_per_formula_unit": 5.49}, "list_of_orders": [{"order": "parallel spins", "energy_meV_per_magnetic_atom": 0}, {"order": "spins opposed in none of the Ti1–Ti3 pairs at 3.00 Å, half of the Ti2–Ti3 pairs at 3.52 Å and none of the Ti3–Ti3 pairs at 4.04 Å", "energy_meV_per_magnetic_atom": 3.6}, {"order": "spins opposed in none of the Ti1–Ti3 pairs at 3.00 Å, all of the Ti2–Ti3 pairs at 3.52 Å and none of the Ti3–Ti3 pairs at 4.04 Å", "energy_meV_per_magnetic_atom": 9.8}, {"order": "spins opposed in all of the Ti1–Ti3 pairs at 3.00 Å, none of the Ti2–Ti3 pairs at 3.52 Å and none of the Ti3–Ti3 pairs at 4.04 Å", "energy_meV_per_magnetic_atom": 40}]}, "structure": {"cell": {"a": 4.44, "b": 6.984, "c": 13.024}, "sites": [["Ti", "2a", 0, 0, 0], ["Ti", "4i", 0, 0, 0.3141], ["Ti", "4j", 0.5, 0, 0.1549], ["Au", "4h", 0, 0.2222, 0.5], ["Au", "8l", 0, 0.2718, 0.1626], ["Zn", "2d", 0.5, 0, 0.5]], "relaxed_in": "r²SCAN", "starting_structure": "a calculated one from the Alexandria database"}, "ground_state": {"method": "r²SCAN", "program": "dft", "energy_above_hull_meV_per_atom": 63}, "notes_on_the_results": {"notes": ["By their coarse meshes of k-points, the list's energies can be several meV off.", "The magnetic order is undecided, since the lowest states are too close to rank with confidence. One of them has opposed spins and no net moment, and the values are for another.", "This is the lowest state found from 23 collinear starts. The list's distances and energies, per Ti, are from rougher runs with fewer k-points, on the structure relaxed from parallel spins. With the two compared states relaxed and with the full k-points, the best other state lies 1.6 meV per Ti higher. The list leaves out further states, from +22 up."]}}